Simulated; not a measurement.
{"formula": "VS", "space_group": "Cmcm", "property": "refractive index and optical absorption", "method": {"name": "r²SCAN by independent particles, moved to HSE06's gap, without excitons, local fields, phonons or spin–orbit coupling", "program": "dft", "known_error": "We have no test on magnets, and in our tests on 54 other crystals with direct gaps over 1.2 eV, it missed the refractive index measured below the gap by 3% on average."}, "notes": ["HSE06 can open a false gap in a magnetic chalcogenide, pnictide or intermetallic compound of V, Cr, Fe, Co or Ni that is really a metal, or make a real gap far too wide: in one of our tests three times the measured one.", "The onsets share the error of HSE06's gap. In our tests on 44 magnetic insulators of 3d metals, HSE06 missed the measured gap, mostly an edge of absorption, by 0.7 eV on average, and was usually too wide.", "The remaining notes are on the crystal's structure and ground state.", "The crystal's structure is within 0.1 Å of space group P6_3/mmc.", "r²SCAN can choose the wrong magnetic order, or give one to a crystal that really has none."], "caution": "Some of these results are doubtful; see the notes after them.", "values": {"refractive_index_at_long_wavelengths": 2.99, "electronic_permittivity": 8.93, "refractive_index_at_589_nm": 3.3, "refractive_index_at_589_nm_by_polarisation": {"along a": 3.22, "along b": 3.18, "along c": 3.5}, "birefringence_at_long_wavelengths": 0.228, "birefringence_at_589_nm": 0.319, "abbe_number": 6.5, "onset_of_direct_absorption_at_1_per_μm_eV": 2.84, "onset_above_band_gap_eV": 0.17, "onset_of_direct_absorption_at_10_per_μm_eV": 2.97, "direct_absorption_at_589_nm_per_μm": 0, "efficiency_of_an_ideal_solar_cell_0.5_μm_thick_by_direct_absorption_percent": 6.3}, "structure": {"cell": {"a": 3.483, "b": 6.154, "c": 5.848}, "sites": [["V", "4a", 0, 0, 0], ["S", "4c", 0, 0.3296, 0.25]], "relaxed_in": "r²SCAN", "starting_structure": "a measured one from the Crystallography Open Database"}, "ground_state": {"method": "r²SCAN", "program": "dft", "energy_above_hull_meV_per_atom": 0, "magnetic_order": "antiferromagnetic"}, "notes_on_the_results": {"notes": ["Every transition is moved up by 1.50 eV, which makes the least direct gap 2.76 eV, as in HSE06. The band gap in HSE06 is 2.67 eV, and without phonons nothing is absorbed between the two.", "The transition across r²SCAN's least direct gap is weak: its Kane energy 2|p|²/m is 0.02 eV, as a mean over polarisations (0.00 along a, 0.00 along b and 0.07 along c). That is summed over the 2 transitions within about 0.03 eV of the lowest. The first transition at that point whose mean Kane energy is 1 eV or more lies 1.66 eV higher.", "The polarisations' onsets lie close together: their spread, from where one reaches 1 per μm to where all do, is 0.01 eV.", "Up to 10 eV, the mean ε₂, smoothed, has peaks of 12 at 3.4 eV and 9.8 at 7.9 eV.", "Sunlight (AM1.5G) offers 4.3 mA/cm² above the band gap of 2.67 eV, of which a film 500 nm thick on a mirror, with no reflection at its front, absorbs 2.9. With only the radiative loss of a perfect absorber with that gap, a film's efficiency would be 6.3%. That is as uncertain as the absorption near the edge.", "The shift exceeds the gap that it corrects, so the strength of the absorption near the edge is uncertain. Where that absorption is strong, the index is uncertain too, even at long wavelengths. In a magnet one shift for all transitions is crude, and those within an ion's own shell, which colour many such crystals, are missing. Its magnetic order, with its orbitals, has less symmetry than the given structure, and so adds to any difference between polarisations. Domains, or warmth, would average that part out.", "The remaining notes are on the crystal's structure and ground state.", "Its volume ends 11% larger than in the measured structure from which it began, which is beyond the usual error.", "The crystal's relaxation began in space group Pnma with 8 atoms in the primitive cell, and ended within 0.03 Å of the higher symmetry of space group Cmcm.", "In its magnetic order, a distortion shifts atoms by up to 0.09 Å, which is averaged out in the structure that is given.", "Without a U, the gap in r²SCAN of a compound with moments on an open d shell can be several times too narrow."]}, "run_times": {"this_property": ["HSE06 single point with band energies (16 atoms, 36 k-points, bands at 3 k-points, spin-polarised): 3.0 min on 16 vCPUs (AMD EPYC).", "r²SCAN single point with independent-particle optics, 2 runs (16 atoms, 160 k-points, spin-polarised): 16 s (1 k-point for the optics, 62 empty bands) and 11 min (93 empty bands) on 16 vCPUs.", "Together these used 3.7 vCPU-hours."]}}